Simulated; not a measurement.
{"formula": "La5Co2Te", "space_group": "I4/mcm", "property": "magnetic moments under pressure", "method": {"name": "r²SCAN, from cells of slightly less and more volume with the shape and atoms relaxed, at 0 K", "program": "dft", "known_error": "In our tests of r²SCAN on three strongly magnetic metals, the net moment's fall with pressure was within 12% of the measured one in two of them, but three times too small in YFe₂, and in 29 crystals whose d ln m/d ln V was 1 or more, another meta-GGA found no magnetic order in half, and typically differed by a factor of two in the rest."}, "notes": ["The values leave out spin–orbit coupling.", "The remaining notes are on the crystal's structure and ground state.", "r²SCAN can give a metal moments that are too large, or that the real one lacks, and can choose the wrong order."], "caution": "Some of these results are doubtful; see the notes after them.", "values": {"log_moment_slope_with_log_volume": 4.3, "hydrostatic_bulk_modulus_GPa": 42.7}, "structure": {"cell": {"a": 8.001, "c": 14.042}, "sites": [["La", "4c", 0, 0, 0], ["La", "16l", 0.1499, 0.6499, 0.1321], ["Co", "8h", 0.3313, 0.8313, 0], ["Te", "4a", 0, 0, 0.25]], "relaxed_in": "r²SCAN", "starting_structure": "a calculated one from the Alexandria database"}, "ground_state": {"method": "r²SCAN", "program": "dft", "energy_above_hull_meV_per_atom": 98, "magnetic_order": "ferrimagnetic", "kind_of_order_is_decided_in_this_method": false}, "notes_on_the_results": {"notes": ["With 2% less and more volume (steps of 0.02 in ln V), and the shape and atoms relaxed, in the same magnetic order, the pressure changes by +0.90 and −0.81 GPa, which is a bulk modulus of 42.7 GPa. Each 1% of volume changes a by 0.28% and c by 0.43%.", "The integral of the spin density's size, which is 0.49 μB per atom, changes by −8.98% when squeezed and by +8.24% when stretched, so d ln m/d ln V is 4.30. The net moment changes by +0.065 and −0.117 μB per formula unit.", "Its elastic constants didn't settle whether the structure is mechanically stable, and these results are for it with its symmetry kept.", "The remaining notes are on the crystal's structure and ground state.", "The magnetic order is undecided, since the lowest states are too close to rank with confidence."]}, "run_times": {"this_property": ["r²SCAN relaxation in a fixed cell, 5 runs (16 atoms, 200 k-points, spin-polarised): from 85 s (1 step) to 2.7 min (5 steps) on 16 vCPUs (Intel Xeon), summing to 11 min."]}}